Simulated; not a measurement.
{"formula": "ZrMn3Rh4", "space_group": "Im-3m", "property": "optical response and colour of a metal", "method": {"name": "r²SCAN", "program": "dft", "known_error": "In our tests on 21 metals, its reflectance near 633 nm missed the measured one by 4 percentage points in the median, but by 19 to 28 in copper, TiN and AuAl₂, and in an earlier test by 38 in VN."}, "notes": ["The spectrum is that of independent particles, without local fields or spin–orbit coupling. The free electrons' damping isn't calculated, but taken as 0.1 eV. The transitions between bands are smeared by 0.1 eV, and their lifetimes, which would smooth peaks and dips, are left out.", "A reflectance is a flat surface's at normal incidence, and the colour is that of its mirror reflection in daylight. They and ε are means over polarisations. The film is free-standing and has that mean ε, and the sunlight is AM1.5G. The sphere is far smaller than the wavelength, and a value for a range is a mean over photon energy.", "These are the figures of the magnetic order that is given, and can change much with that order. The plasma energy and colour can be far off if the moments are false.", "The lowest plasmon is taken as the first energy at which ε₁ rises through zero with an ε₂ under 2, or under 5 if that zero is sharp.", "The remaining notes are on the crystal's structure and ground state.", "r²SCAN can give a metal moments that are too large, or that the real one lacks, and can choose the wrong order.", "r²SCAN's large moments on Mn made several metals' volumes over 5% too large in our tests."], "structure": {"cell": {"a": 6.205}, "sites": [["Zr", "2a", 0, 0, 0], ["Mn", "6b", 0, 0.5, 0.5], ["Rh", "8c", 0.25, 0.25, 0.25]], "relaxed_in": "r²SCAN", "starting_structure": "a calculated one from the Alexandria database"}, "values": {"unscreened_plasma_energy_of_free_electrons_eV": 4.3, "lowest_plasmon_eV": null, "interband_onset_eV": null, "reflectance_percent": {"450 nm": 49, "550 nm": 52, "633 nm": 50, "650 nm": 51}, "permittivity_at_633_nm": {"ε1": 2.8, "ε2": 19}, "interband_ε2": {"0.5 eV": 38, "0.75 eV": 21, "1 eV": 28, "1.25 eV": 39, "1.5 eV": 28, "2 eV": 19, "3 eV": 15, "5 eV": 12}, "colour_CIELAB": {"L*": 77, "a*": -1, "b*": 3, "C*": 3}, "sunlight_absorbed_by_an_opaque_piece_percent": 44, "daylight_through_a_10_nm_film_percent": 23, "absorption_of_a_small_sphere_in_water_um2_per_um3": {"400 to 700 nm": 14, "700 to 1350 nm": 4.6}, "mean_interband_ε2_from_800_to_2500_nm": 30}, "ground_state": {"method": "r²SCAN", "program": "dft", "energy_above_hull_meV_per_atom": 0, "magnetic_order": "ferromagnetic"}, "notes_on_the_results": {"notes": ["The mean ε₁ first rises through zero at 0.82 eV, but with an ε₂ of 23 that is too damped to count as a plasmon. The mean ε has no plasmon up to 24 eV.", "Up to 8 eV, the mean ε₂ of the transitions between bands has local peaks of 39 at 1.2 eV and 18 at 3.9 eV. It is already over 1 at 0.3 eV, the lowest energy that is looked at, so no onset is given.", "The absorption of a small sphere of it in water has no strong, clear peak between 0.5 and 5 eV, but rises to 43 μm² per μm³ by 5 eV. The sphere's plasmon needs ε₁ near −3.5 and a small ε₂."]}, "run_times": {"this_property": ["r²SCAN single point with independent-particle optics (8 atoms, 9×9×9 k-mesh, 148 bands, k·p interpolation between the k-points, spin-polarised): 2.0 min on 4 vCPUs (AMD EPYC)."]}}